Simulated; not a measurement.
{"formula": "InSn2S4", "space_group": "Cmmm", "property": "plasma frequency and Fermi velocity", "method": {"name": "r²SCAN", "program": "The DFT code and BoltzTraP2 26.3.1", "known_error": "In our tests on 28 metals, its plasma frequencies missed the measured ones by 13% in the median and were mostly too high, most of all in the magnets Fe and FeSn, at 1.7 and 2.6 times the measured."}, "notes": ["BoltzTraP2 interpolated the bands from 205 irreducible k-points. The sums over the Fermi surface are at 300 K, without spin–orbit coupling. The plasma frequency is Drude's, unscreened. All electrons are taken to have one mean free path λ, which isn't calculated. Correlations that make electrons heavier are left out."], "structure": {"cell": {"a": 8.021, "b": 10.921, "c": 3.864}, "sites": [["In", "2a", 0, 0, 0], ["Sn", "4f", 0.25, 0.25, 0.5], ["S", "4h", 0.2261, 0, 0.5], ["S", "4i", 0, 0.2465, 0]], "relaxed_in": "r²SCAN", "starting_structure": "a calculated one from the Alexandria database"}, "values": {"plasma_frequency_eV": 3.76, "rms_fermi_velocity_1e5_m_per_s": 7.06, "resistivity_times_mean_free_path_1e-16_ohm_m2": 26.1, "lowest_plasma_frequency_eV": 3.52, "highest_plasma_frequency_eV": 4.08, "resistivity_times_mean_free_path_along_best_axis_1e-16_ohm_m2": 21.7, "resistivity_times_mean_free_path_along_worst_axis_1e-16_ohm_m2": 29.4}, "ground_state": {"method": "r²SCAN", "program": "dft", "energy_above_hull_meV_per_atom": 58, "magnetic_order": "none"}, "notes_on_the_results": {"notes": ["The plasma frequency is 4.08 eV along b, 3.65 along c and 3.52 along a, with a root mean square of 3.76. On their own k-mesh, these sums have 0.26 states per eV and atom at the Fermi level.", "The resistivity times λ is 21.7 × 10⁻¹⁶ Ω m² along b, 28.8 along c and 29.4 along a, with a harmonic mean of 26.1."]}, "run_times": {"this_property": ["r²SCAN single point with band energies (7 atoms, 250 k-points, bands at 80 k-points): 12 s on 4 vCPUs (AMD EPYC).", "r²SCAN single point with band energies, 2 runs (7 atoms, 250 k-points): 7 s (bands at 205 k-points) and 9 s (bands at 320 k-points) on 16 vCPUs (AMD EPYC).", "BoltzTraP2, band interpolation and Boltzmann transport, 2 runs (7 atoms, 2 bands): 5 s (205 irreducible k-points) and 6 s (80 irreducible k-points) on 4 vCPUs (AMD EPYC).", "Together these used 5.8 vCPU-minutes."]}}